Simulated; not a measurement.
{"formula": "BN", "space_group": "P6_3/mmc", "property": "point defect", "of": {"defect": "N on B's site"}, "method": {"name": "r²SCAN+rVV10 supercell at one k-point, searched from several starting structures in PBEsol, relaxed in VASP, given its energies by single points in our DFT code, corrected for its size, and set against HSE06's band edges", "program": "VASP 6.6.1 for the supercells' structures, with our DFT code for their energies, our DFT code for the band edges and the permittivity, and pydefect 0.10.1 for the correction", "known_error": "This sort of defect wasn't checked systematically, but donors' levels deeper than 0.1 eV were 0.4 eV from measured ones on average, and anion vacancies' 0.6 eV; formation energies were 0.5 eV off for Schottky and Frenkel pairs, nearly all in halides, and a like calculation of neutral oxygen vacancies was 0.8 eV off. All those tests but the oxygen vacancies' had VASP's energies for the supercells, and not our DFT code's. The cells weren't relaxed again in our DFT code, which would usually change the energies only slightly. A capture's relaxation and emission peak are more sensitive to that."}, "notes": ["Charges from +2 to 0 were calculated, in a supercell of 96 atoms whose images lie 10.0 Å apart. There, at one mean-value k-point, away from Γ, VASP relaxed eight defect structures with PBEsol, and then, with r²SCAN+rVV10, the best at each charge that the defect held. A relaxation stops, often at its first step in the second functional, once it is predicted to gain under 4 meV more in the first or 8 meV in the second, and that gain is counted. One that runs out of steps may have up to 50 meV left. The size correction (after Kumagai and Oba) uses a static permittivity of 3.0 to 6.3 by axis.", "N₂ is taken as no richer than at 1000 K and 1 bar, and all else is at 0 K.", "The remaining notes are on the crystal's structure and ground state.", "A crystal with this formula and space group has been made, but this one began from another, predicted structure, and needn't have the same arrangement of atoms.", "The gap in r²SCAN+rVV10 is typically 20 to 30% too narrow, by our tests."], "caution": "Some of these results are doubtful; see the notes after them.", "structure": {"cell": {"a": 2.5, "c": 6.587}, "sites": [["B", "2b", 0, 0, 0.25], ["N", "2c", "1/3", "2/3", 0.25]], "relaxed_in": "r²SCAN+rVV10", "starting_structure": "a calculated one from the Alexandria database"}, "values": {"host_band_gap_eV": 4.87, "stable_charges": [2, 1, 0], "further_charges_may_be_stable": true, "transition_levels": [{"charges": "+2/+1", "above_valence_band_eV": 0.38, "below_conduction_band_eV": 4.5}, {"charges": "+1/0", "above_valence_band_eV": 1.87, "below_conduction_band_eV": 3.0}], "formation_energy_with_fermi_level_at_valence_band_top_eV": {"+2": 3.71, "+1": 4.09, "0": 5.96}, "formation_energy_with_fermi_level_in_mid_gap_eV": 5.96, "growth_for_these_energies": {"favours_the_defect": "most", "chemical_potentials_from_elements_at_0_K_eV": {"N": -1.03, "B": -1.78}, "in_equilibrium_with": ["N₂ gas at 1000 K and 1 bar"]}, "opposite_growth": {"chemical_potentials_from_elements_at_0_K_eV": {"N": -2.81, "B": 0.0}, "in_equilibrium_with": ["elemental B"], "adds_to_formation_energy_eV": 3.57}, "unpaired_electrons": {"+2": 0, "+1": 1, "0": 0}, "capture_of_a_carrier": {"charge_before": 1, "captures": "electron", "zero_phonon_line_eV": 3.0, "relaxation_energy_eV": 0.99, "mean_phonon_energy_meV": 78, "huang_rhys_factor": 12.6, "classical_barrier_to_nonradiative_capture_eV": 1.02, "emission_peak_if_radiative_eV": 2.01, "emission_width_at_300_K_eV": 0.69}}, "ground_state": {"method": "r²SCAN+rVV10", "program": "our DFT code", "energy_above_hull_meV_per_atom": 0, "magnetic_order": "none"}, "notes_on_the_results": {"notes": ["The perfect crystal gains by a distortion that a defect or a carrier set off in another calculation, so it is probably unstable at 0 K, and these numbers are for the undistorted form.", "Aligned by the mean electrostatic potential, HSE06's valence-band top lies 0.53 eV below r²SCAN+rVV10's, and its conduction-band bottom 0.19 eV above r²SCAN+rVV10's, whose gap is 4.16 eV with the supercell's settings. Unless it is said below, a deep level stays put while those edges move, so its depth changes by that edge's shift.", "The formation energies and levels are from single points in our DFT code with r²SCAN+rVV10, at the same k-point, on the structures that VASP relaxed: the perfect cell's and the defect's at charges of +2, +1 and 0. The elements' energies are our DFT code's too, as the chemical potentials are. The structures, the spins, the orbitals that decide which states count and the relaxation that follows a capture are VASP's. So are r²SCAN's own gap and band edges above.", "At a charge of +2, it has 3 N at 1.35 Å, where B had 3 N at 1.44 Å. At a charge of +1, with one unpaired electron and 53% of the atoms' spin on one N, it has 3 N at 1.38 Å, where B had 3 N at 1.44 Å. At a charge of 0, it has 3 N at 1.47 Å, where B had 3 N at 1.44 Å, and lies 0.5 Å off the site.", "At a charge of +1 the defect can capture an electron from the conduction-band bottom, which frees 3.00 eV. The atoms then move, by 2.2 amu^½ Å in mass-weighted distance, and give 0.99 eV to phonons, so the emission peaks at 2.01 eV. Of that relaxation, 0.12 eV is the correction for the cell's size, mostly for the ions' polarisation beyond it. The motion and its forces are only those within the cell. By the forces that set off that motion, the phonons' mean energy is 78 meV, and so the Huang–Rhys factor is 13. That makes the band 0.66 eV wide at half its height in the cold, and 0.69 eV at 300 K. The two states' parabolas cross 1.0 eV up, which is the classical barrier to capture without light. Any error in HSE06's gap passes into these energies. Stiff modes rule the phonons' mean energy, so the Huang–Rhys factor is a lower bound. In our tests in GaN, this method's emission peaks were 0.15 to 0.9 eV too low.", "No run was made at a negative charge, since the search stops where PBEsol shows no level of the defect's own for more electrons, so such a state isn't ruled out.", "The size correction reaches 1.6 eV, so the energy at a charge of +2 is less sure. The level (+2/+1) lies inside r²SCAN's own valence band, and would leave the gap if it moved with that edge to HSE06's. Only the nearest neighbours are listed, so longer bonds may be left out. HSE06 often makes so wide a gap too narrow, by a few tenths of an eV or, in the widest, by over 2 eV, so levels may lie further from one edge or both than is given, and one just inside the true gap may be missed. The edges' error also passes into the formation energies of charged states, and of those with a shallow or localised carrier."]}, "run_times": {"this_property": ["Our DFT code, r²SCAN single point, 2 runs (4 atoms): 3 s (324 k-points) and 4 s (1,350 k-points) on 4 vCPUs (AMD EPYC).", "Our DFT code, r²SCAN single point with band energies, 4 runs (4 atoms, 324 k-points): from 3 s (bands at 15 k-points) to 5 s (bands at 158 k-points) on 4 vCPUs (AMD EPYC), summing to 15 s.", "Our DFT code, HSE06 single point with band energies (4 atoms, 192 k-points, bands at 5 k-points): 9 s on 16 vCPUs (AMD EPYC).", "Our DFT code, r²SCAN single point with band energies (4 atoms, 720 k-points, bands at 4 k-points): 4 s on 4 vCPUs (AMD EPYC).", "Our DFT code, r²SCAN DFPT Γ-point phonons, permittivity and Born charges with their ground state (4 atoms, 324 k-points, further k-points of its own for the field's response): 11 s on 4 vCPUs (AMD EPYC).", "pydefect, finite-size charge corrections, 8 runs: 3 to 4 s each on 4 vCPUs (AMD EPYC), summing to 30 s.", "Our DFT code, r²SCAN+rVV10 single point, 4 runs (96 atoms, 1 k-point): from 17 s to 51 s (spin-polarised, charged cell) on 4 vCPUs (Intel Xeon), summing to 2.1 min.", "Our DFT code, r²SCAN+rVV10 single point with band energies (4 atoms, 720 k-points, bands at 4 k-points): 7 s on 4 vCPUs (Intel Xeon).", "Its runs, timed or not, include those on the perfect crystal, and any on an element, but not those behind its hull of competing phases."]}}